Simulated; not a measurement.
{"series": "Reductive elimination of H–Br from MH3Br, in the gas", "what_changes": "the central atom, M", "about": "These values are gathered from the members' own records, and the series may have further members that aren't given here. A pair of members is compared in the methods that have both. The methods disagree on it if two put it in opposite orders, each by more than any stated margin, and it's otherwise too close to tell if one is within that margin. Signs are counted likewise. A percentage is null where the mean size is within the margin. Agreement between methods doesn't show that they're right.", "quantities": [{"quantity": "the reaction's enthalpy at 298 K, in kJ/mol", "methods_and_checks": ["Single points, in Gaussian bases, on PBE0-D3(BJ) structures, with shared vibrational and spin–orbit terms. CCSD(T) is in a triple-zeta basis, with MP2's correction to quadruple zeta. A member may never have been made. The check that follows covers only the members that are marked as within it. On 16 measured enthalpies of reductive elimination (of H2, CH4, SiH4 or a halogen, mostly from groups 13 and 14), ωB97M-V is off by a mean of 11 kJ/mol (3.7%), and passes the marks that were set beforehand."], "members": [{"member": "SiH3Br", "note": "It's within the check.", "ωB97M-V": 306.2, "PBE0-D3(BJ)": 322.3, "r²SCAN-D4": 330.0, "ωB97M(2)": 312.3, "CCSD(T)": 307.4}, {"member": "GeH3Br", "ωB97M-V": 214.5, "PBE0-D3(BJ)": 230.7, "r²SCAN-D4": 237.4, "ωB97M(2)": 226.5, "CCSD(T)": 218.5}, {"member": "SnH3Br", "ωB97M-V": 174.7, "PBE0-D3(BJ)": 181.1, "r²SCAN-D4": 185.4, "ωB97M(2)": 179.5, "CCSD(T)": 168.7}], "agreement": {"margin": 4.0, "all methods": {"on_each_member's_sign": {"agree": 3, "disagree": 0}, "on_each_pair's_order": {"agree": 3, "disagree": 0}}, "PBE0-D3(BJ) against ωB97M-V": {"on_each_member's_sign": {"agree": 3, "disagree": 0}, "on_each_pair's_order": {"agree": 3, "disagree": 0}, "mean_difference": 12.9, "mean_absolute_difference_as_percent_of_the_mean_size": 5.6, "mean_absolute_difference_in_changes_between_members_as_percent_of_their_mean_size": 7.5}, "r²SCAN-D4 against ωB97M-V": {"on_each_member's_sign": {"agree": 3, "disagree": 0}, "on_each_pair's_order": {"agree": 3, "disagree": 0}, "mean_difference": 19.1, "mean_absolute_difference_as_percent_of_the_mean_size": 8.3, "mean_absolute_difference_in_changes_between_members_as_percent_of_their_mean_size": 10.0}, "ωB97M(2) against ωB97M-V": {"on_each_member's_sign": {"agree": 3, "disagree": 0}, "on_each_pair's_order": {"agree": 3, "disagree": 0}, "mean_difference": 7.63, "mean_absolute_difference_as_percent_of_the_mean_size": 3.3, "mean_absolute_difference_in_changes_between_members_as_percent_of_their_mean_size": 5.5}, "CCSD(T) against ωB97M-V": {"on_each_member's_sign": {"agree": 3, "disagree": 0}, "on_each_pair's_order": {"agree": 3, "disagree": 0}, "mean_difference": -0.267, "mean_absolute_difference_as_percent_of_the_mean_size": 1.6, "mean_absolute_difference_in_changes_between_members_as_percent_of_their_mean_size": 7.6}}}, {"quantity": "the saddle point's enthalpy over the separate reactants at 298 K, in kJ/mol", "methods_and_checks": ["Single points, in Gaussian bases, on PBE0-D3(BJ) structures, with shared vibrational and spin–orbit terms. CCSD(T) is in a triple-zeta basis, with MP2's correction to quadruple zeta. A member may never have been made. The check that follows covers only the members that are marked as within it. A check on 9 measured activation energies (of β-hydride elimination from alkyls of B, Al and Ga, and of the decay of SiH4, Si2H6 and GeH4) missed its marks, as only 5 gave a saddle in PBE0. With ωB97M-V added for such saddles, 9 of the same cases give one, and ωB97M-V is off by a mean of 10 kJ/mol (6.3%), and most on Si2H6, whose saddle lies under its products. Its changes between like molecules are 83% off, and too few are clear for a verdict."], "members": [{"member": "SiH3Br", "note": "In enthalpy the saddle lies below the separate products, so parting those takes more than this barrier.", "ωB97M-V": 288.7, "PBE0-D3(BJ)": 290.9, "r²SCAN-D4": 298.9, "ωB97M(2)": 296.8, "CCSD(T)": 294.4}, {"member": "GeH3Br", "note": "PBE0-D3(BJ) gave no saddle here that could be followed down to both sides, so for this barrier the structures and vibrations of the saddle and the reactants are ωB97M-V's.", "ωB97M-V": 215.4, "PBE0-D3(BJ)": 201.6, "r²SCAN-D4": 194.9, "ωB97M(2)": 223.7, "CCSD(T)": 212.7}, {"member": "SnH3Br", "ωB97M-V": 198.6, "PBE0-D3(BJ)": 177.8, "r²SCAN-D4": 169.1, "ωB97M(2)": 201.9, "CCSD(T)": 188.7}], "agreement": {"margin": 4.0, "all methods": {"on_each_member's_sign": {"agree": 3, "disagree": 0}, "on_each_pair's_order": {"agree": 3, "disagree": 0}}, "PBE0-D3(BJ) against ωB97M-V": {"on_each_member's_sign": {"agree": 3, "disagree": 0}, "on_each_pair's_order": {"agree": 3, "disagree": 0}, "mean_difference": -10.8, "mean_absolute_difference_as_percent_of_the_mean_size": 5.2, "mean_absolute_difference_in_changes_between_members_as_percent_of_their_mean_size": 25.5}, "r²SCAN-D4 against ωB97M-V": {"on_each_member's_sign": {"agree": 3, "disagree": 0}, "on_each_pair's_order": {"agree": 3, "disagree": 0}, "mean_difference": -13.3, "mean_absolute_difference_as_percent_of_the_mean_size": 8.6, "mean_absolute_difference_in_changes_between_members_as_percent_of_their_mean_size": 44.1}, "ωB97M(2) against ωB97M-V": {"on_each_member's_sign": {"agree": 3, "disagree": 0}, "on_each_pair's_order": {"agree": 3, "disagree": 0}, "mean_difference": 6.57, "mean_absolute_difference_as_percent_of_the_mean_size": 2.8, "mean_absolute_difference_in_changes_between_members_as_percent_of_their_mean_size": 5.5}, "CCSD(T) against ωB97M-V": {"on_each_member's_sign": {"agree": 3, "disagree": 0}, "on_each_pair's_order": {"agree": 3, "disagree": 0}, "mean_difference": -2.3, "mean_absolute_difference_as_percent_of_the_mean_size": 2.6, "mean_absolute_difference_in_changes_between_members_as_percent_of_their_mean_size": 17.3}}}]}